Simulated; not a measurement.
{"formula": "MgGa2Te2Se2", "space_group": "P1", "property": "refractive index and optical absorption", "method": {"name": "r²SCAN+rVV10 by independent particles, moved to HSE06's gap, without excitons, local fields, phonons or spin–orbit coupling", "program": "dft", "known_error": "In our tests on 54 crystals with direct gaps over 1.2 eV, it missed the refractive index measured below the gap by 3% on average, while Abbe numbers were about a quarter too high, and absorption near the edge was often only half the measured."}, "notes": ["If p, d or f levels of Te form a band edge, spin–orbit coupling mixes them, which can shrink the spread between polarisations.", "The onsets share the error of HSE06's gap. In our tests on 150 semiconductors to which it gave 1 to 4 eV, HSE06 missed the measured gap by 0.3 eV on average, and was up to about 1 eV too narrow in ionic ones.", "The remaining notes are on the crystal's structure and ground state.", "The gap in r²SCAN+rVV10 is typically 20 to 30% too narrow, by our tests.", "With spin–orbit coupling a gap in r²SCAN+rVV10 is usually too narrow, so it needn't be nearer the real one than the gap without."], "caution": "Some of these results are doubtful; see the notes after them.", "structure": {"cell": {"a": 5.917, "b": 5.981, "c": 6.946, "alpha": 114.32, "beta": 114.44, "gamma": 90.2}, "sites": [["Mg", "1a", 0, 0, 0], ["Ga", "1a", 0.2718, 0.7746, 0.497], ["Ga", "1a", 0.4998, 0.5415, 0.995], ["Te", "1a", 0.1136, 0.16, 0.7195], ["Te", "1a", 0.8678, 0.4167, 0.2758], ["Se", "1a", 0.4026, 0.8986, 0.2599], ["Se", "1a", 0.613, 0.6293, 0.7308]], "relaxed_in": "r²SCAN+rVV10", "starting_structure": "a calculated one from the Open Quantum Materials Database"}, "values": {"refractive_index_at_long_wavelengths": 2.64, "electronic_permittivity": 6.98, "refractive_index_at_589_nm": 2.92, "refractive_index_at_589_nm_by_polarisation": {"at 12° from a": 2.87, "nearly perpendicular to the ac plane": 2.89, "at 33° from c": 3.0}, "birefringence_at_long_wavelengths": 0.066, "birefringence_at_589_nm": 0.131, "abbe_number": null, "onset_of_direct_absorption_at_1_per_μm_eV": 2.6, "onset_above_band_gap_eV": 0.11, "onset_of_direct_absorption_at_10_per_μm_eV": 2.95, "direct_absorption_at_589_nm_per_μm": 0, "efficiency_of_an_ideal_solar_cell_0.5_μm_thick_by_direct_absorption_percent": 10.6}, "ground_state": {"method": "r²SCAN+rVV10", "program": "dft", "energy_above_hull_meV_per_atom": 37, "magnetic_order": "none"}, "notes_on_the_results": {"notes": ["Every transition is moved up by 0.39 eV, which makes the least direct gap 2.50 eV, as in HSE06. That is also its band gap, to within 0.02 eV.", "The transition across r²SCAN+rVV10's least direct gap, at Γ, is allowed: its Kane energy 2|p|²/m is 3.88 eV, as a mean over polarisations.", "Some polarisation reaches 1 per μm at 2.51 eV, and at 2.77 eV all of them do, a spread of 0.26 eV. The first polarisation lies at 24° from c and the last nearly perpendicular to the ac plane, 78° apart.", "Up to 9 eV, the mean ε₂, smoothed by 0.1 eV, has peaks of 7.7 at 3.5 eV and 11 at 5.7 eV.", "The mean index rises by 0.3381 from 656 to 486 nm, for an Abbe number of 5.7, which doesn't count, since the crystal absorbs at or near those wavelengths.", "Sunlight (AM1.5G) offers 6.4 mA/cm² above the band gap of 2.48 eV, of which a film 500 nm thick on a mirror, with no reflection at its front, absorbs 5.3. With only the radiative loss of a perfect absorber with that gap, a film's efficiency would be 10.6%.", "Spin–orbit coupling, which is left out, narrows the least direct gap by 0.17 eV, and may move the onsets by as much."]}, "run_times": {"this_property": ["HSE06 single point with band energies (7 atoms, 4×4×4 k-mesh, bands at 5 k-points): 27 s on 16 vCPUs (AMD EPYC).", "r²SCAN+rVV10 single point with independent-particle optics (7 atoms, 100 k-points, 86 bands, k·p interpolation between the k-points): 66 s on 4 vCPUs (AMD EPYC).", "r²SCAN+rVV10 single point with independent-particle optics (7 atoms, 100 k-points, 1 k-point for the optics, 14 empty bands): 50 s on 4 vCPUs (AMD EPYC).", "Together these used 15 vCPU-minutes."]}}